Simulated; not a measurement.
{"formula": "Li3TlTiS4", "space_group": "P-43m", "property": "point defect", "of": {"defect": "interstitial S"}, "method": {"name": "r²SCAN+rVV10 supercell at one k-point, searched from several starting structures in PBEsol, corrected for its size, and set against HSE06's band edges", "program": "VASP 6.6.1, with our DFT code for the band edges and the permittivity, and pydefect 0.10.1 for the correction"}, "notes": ["Charges from +2 to −2 were calculated, in a supercell of 54 atoms whose images lie 10.5 Å apart. There, at one mean-value k-point, away from Γ, VASP relaxed 17 defect structures with PBEsol, and then, with r²SCAN+rVV10, the best at each charge that the defect held. A relaxation stops, often at its first step in the second functional, once it is predicted to gain under 4 meV more in the first or 8 meV in the second, and that gain is counted. One that runs out of steps may have up to 50 meV left. The size correction (after Kumagai and Oba) uses a static permittivity of 7.6.", "The remaining notes are on the crystal's structure and ground state.", "The gap in r²SCAN+rVV10 is typically 20 to 30% too narrow, by our tests."], "caution": "Some of these results are doubtful; see the notes after them.", "structure": {"cell": {"a": 6.075}, "sites": [["Li", "3c", 0, 0.5, 0.5], ["Tl", "1a", 0, 0, 0], ["Ti", "1b", 0.5, 0.5, 0.5], ["S", "4e", 0.2869, 0.2869, 0.2869]], "relaxed_in": "r²SCAN+rVV10", "starting_structure": "a calculated one, made by putting other elements into a structure from the Materials Project or the Crystallography Open Database and relaxing it with the learned potential PET-OMat"}, "values": {"host_band_gap_eV": 3.6, "stable_charges": [2, 1, 0, -2], "transition_levels": [{"charges": "+2/+1", "above_valence_band_eV": 0.55, "below_conduction_band_eV": 3.06}, {"charges": "+1/0", "above_valence_band_eV": 0.6, "below_conduction_band_eV": 3.0}, {"charges": "0/-2", "above_valence_band_eV": 2.84, "below_conduction_band_eV": 0.76}], "formation_energy_with_fermi_level_at_valence_band_top_eV": {"+2": -0.81, "+1": -0.26, "0": 0.34, "-1": 3.63, "-2": 6.03}, "formation_energy_with_fermi_level_in_mid_gap_eV": 0.34, "growth_for_these_energies": {"favours_the_defect": "most", "chemical_potentials_from_elements_at_0_K_eV": {"S": -0.08}, "in_equilibrium_with": ["the phases into which the crystal would decompose, in its place", "solid Li₂S from the Materials Project", "solid Li₂TiS₃ from Alexandria", "solid Tl₄TiS₄ from the Materials Project", "solid LiTlS₂ (structure by analogy)"]}, "opposite_growth": {"chemical_potentials_from_elements_at_0_K_eV": {"S": -1.05}, "in_equilibrium_with": ["the phases into which the crystal would decompose, in its place", "solid Li₂S from the Materials Project", "solid Li₂TiS₃ from Alexandria", "solid LiTiS₂ from the Materials Project"], "adds_to_formation_energy_eV": 0.97}, "unpaired_electrons": {"+2": 0, "+1": 1, "0": 0, "-2": 0}, "capture_of_a_carrier": {"charge_before": -2, "captures": "hole", "zero_phonon_line_eV": 2.4, "relaxation_energy_eV": 0.57, "mean_phonon_energy_meV": null, "huang_rhys_factor": null, "classical_barrier_to_nonradiative_capture_eV": null, "emission_peak_if_radiative_eV": 1.83, "emission_width_at_300_K_eV": 0.42}}, "ground_state": {"method": "r²SCAN+rVV10", "program": "our DFT code", "energy_above_hull_meV_per_atom": 75, "magnetic_order": "none"}, "notes_on_the_results": {"notes": ["Aligned by the mean electrostatic potential, HSE06's valence-band top lies 0.31 eV below r²SCAN+rVV10's, and its conduction-band bottom 0.39 eV above r²SCAN+rVV10's, whose gap is 2.91 eV with the supercell's settings. These values leave out spin–orbit coupling, which narrows the ground state's gap by 0.07 eV. Unless it is said below, a deep level stays put while those edges move, so its depth changes by that edge's shift.", "The level (0/−2) takes more than one electron at once (negative U), and there the charge −1 lies 0.44 eV higher.", "At a charge of −2, it has 4 Li at 2.47 to 2.50 Å and 2 Tl at 2.81 Å. At a charge of 0, it has 1 S at 2.11 Å, 1 Ti at 2.42 Å and 1 Li at 2.45 Å, and one S atom has moved 1.2 Å away from it. At a charge of +1, with one unpaired electron and 61% of the atoms' spin on two S, it has 1 S at 2.02 Å, and one S atom has moved 1.2 Å away from it. At a charge of +2, it has 2 S at 2.07 to 2.10 Å, and one Li atom has moved 1.9 Å away from it.", "These energies put the crystal 75 meV per atom above its competing phases of other formulas, so it is taken as level with them, which narrows the chemical potentials' range or fixes them. From its element at 0 K, whatever else that would form, it costs 0.08 eV less.", "At a charge of −2 the defect can capture a hole from the valence-band top, which frees 2.40 eV. The atoms then rearrange, by 24.0 amu^½ Å in mass-weighted distance, and give 0.57 eV to phonons, so the emission peaks at 1.83 eV. Of that relaxation, 0.19 eV is the correction for the cell's size, mostly for the ions' polarisation beyond it. The motion and its forces are only those within the cell. An atom moves by 1.5 Å or more, so that distance is too long if a like site lies nearer. By the forces that set off that motion, the phonons' mean energy is 25 meV, and so the Huang–Rhys factor is 22. That makes the band 0.28 eV wide at half its height in the cold, and 0.42 eV at 300 K. The two states' parabolas cross 1.5 eV up, which is the classical barrier to capture without light. Any error in HSE06's gap passes into these energies. This capture is at the level (−1/−2), 2.40 eV above the valence-band top and 1.20 eV below the conduction-band bottom. That isn't among the levels above, since the state at a charge of −1 misses being stable by 0.44 eV where it comes nearest. In that state, with one unpaired electron and 75% of the atoms' spin on one Ti, it has 1 S at 2.10 Å, 1 Li at 2.45 Å and 1 Ti at 2.48 Å, and one S atom has moved 1.2 Å away from it. One pair of parabolas doesn't describe so long a move, so the phonons' energy, the Huang–Rhys factor and the barrier can't be trusted. The hole is taken from its band's edge, though by this method it first traps itself in this crystal, by 0.55 eV, which would lower the zero-phonon line by as much. In our tests in GaN, this method's emission peaks were 0.15 to 0.9 eV too low.", "With the Fermi level less than 0.40 eV above the valence-band top, or less than 0.59 eV below the conduction-band bottom, its energy is below zero, so it would form until it had pushed the Fermi level back. No growth is in equilibrium with so unstable a crystal. Its own atoms' chemical potentials are on average 0.08 eV higher than those that are used, and one element's may be many times that, which would shift the formation energies, but not the levels.", "By this method, the last hole at a charge of +2 and +1 is bound hardly more deeply, if at all, than one that traps itself in the perfect crystal, which gains 0.55 eV with its self-interaction avoided. So it may belong or pass to the host, and those charges may not be stable. The charge +1 is stable by only 0.03 eV, which is within this method's error, so it may not be stable at all. Each charge's spin was chosen at a k-point that splits degenerate levels, and in PBEsol unless another came close there, so a higher one may be the true one. Only its likeliest places were calculated, so a lower one may have been missed. Only the nearest neighbours are listed, so longer bonds may be left out. In such a compound of Tl, HSE06's gap may be too wide as well as too narrow, and the levels' depths err with it. The edges' error also passes into the formation energies of charged states, and of those with a shallow or localised carrier."], "on_the_method": {"known_error": "This sort of defect wasn't checked systematically, but donors' levels deeper than 0.1 eV were 0.4 eV from measured ones on average, and anion vacancies' 0.6 eV; formation energies were 0.5 eV off for Schottky and Frenkel pairs, nearly all in halides, and a like calculation of neutral oxygen vacancies was 0.8 eV off."}}, "run_times": {"this_property": ["Our DFT code, r²SCAN single point, 2 runs (9 atoms): 7 s (256 k-points) and 8 s (54 k-points) on 4 vCPUs (AMD EPYC).", "Our DFT code, r²SCAN single point with band energies, 3 runs (9 atoms): from 8 s (54 k-points, bands at 19 k-points) to 8 s (5×5×5 k-mesh, bands at 4 k-points) on 4 vCPUs, summing to 24 s.", "Our DFT code, HSE06 single point with band energies, 2 runs (9 atoms, 54 k-points): 23 s (bands at 2 k-points) and 30 s (bands at 1 k-point) on 16 vCPUs (Intel Xeon).", "Our DFT code, r²SCAN DFPT Γ-point phonons, permittivity and Born charges with their ground state (9 atoms, 5×5×5 k-mesh, further k-points of its own for the field's response): 20 s on 16 vCPUs (Intel Xeon).", "pydefect, finite-size charge corrections, 22 runs: 2 to 4 s each on 4 vCPUs (AMD EPYC), summing to 52 s.", "Its runs, timed or not, include those on the perfect crystal, and any on an element, but not those behind its hull of competing phases."]}}